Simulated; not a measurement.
{"formula": "Pu2F5", "space_group": "Ibam", "property": "plasma frequency and Fermi velocity", "method": {"name": "r²SCAN+U (U = 1 eV on Pu)", "program": "The DFT code and BoltzTraP2 26.3.1", "known_error": "In our tests on 28 metals, its plasma frequencies missed the measured ones by 13% in the median and were mostly too high, most of all in the magnets Fe and FeSn, at 1.7 and 2.6 times the measured."}, "notes": ["BoltzTraP2 interpolated the bands from 814 irreducible k-points. The sums over the Fermi surface are at 300 K, without spin–orbit coupling. The plasma frequency is Drude's, unscreened. All electrons are taken to have one mean free path λ, which isn't calculated. Correlations that make electrons heavier are left out.", "In reality an actinide's 5f bands are much changed by spin–orbit coupling and by correlation, which are left out, so these figures are only a rough guide wherever those bands reach the Fermi level.", "These figures depend on the U, and this method can leave a real Mott insulator metallic.", "These are the figures of the magnetic order that is given, and can change much with that order.", "The remaining notes are on the crystal's structure and ground state.", "The ground state's moments on plutonium are the spins alone, without the orbital moments that spin–orbit coupling brings. The real moments on plutonium, and their order, may be quite different, and in many such metals they vanish.", "r²SCAN+U can choose the wrong magnetic order, or give one to a crystal that really has none."], "caution": "The crystal's structure or ground state is in some doubt; see the notes after the results.", "values": {"plasma_frequency_eV": 0.4, "rms_fermi_velocity_1e5_m_per_s": 0.24, "resistivity_times_mean_free_path_1e-16_ohm_m2": 76.9, "lowest_plasma_frequency_eV": 0.36, "highest_plasma_frequency_eV": 0.44, "resistivity_times_mean_free_path_along_best_axis_1e-16_ohm_m2": 67.2, "resistivity_times_mean_free_path_along_worst_axis_1e-16_ohm_m2": 97.6}, "structure": {"cell": {"a": 6.077, "b": 12.036, "c": 5.258}, "sites": [["Pu", "8j", 0.2431, 0.3778, 0], ["F", "4a", 0, 0, 0.25], ["F", "8g", 0, 0.2405, 0.25], ["F", "8j", 0.1516, 0.5792, 0]], "relaxed_in": "r²SCAN+U (U = 1 eV on Pu)", "starting_structure": "a calculated one from the Alexandria database"}, "ground_state": {"method": "r²SCAN+U", "program": "dft", "energy_above_hull_meV_per_atom": 16, "magnetic_order": "antiferromagnetic", "kind_of_order_is_decided_in_this_method": false}, "notes_on_the_results": {"notes": ["The plasma frequency is 0.44 eV along b, 0.41 along c and 0.36 along a, with a root mean square of 0.40. On their own k-mesh, these sums have 1.46 states per eV and atom at the Fermi level.", "The resistivity times λ is 67.2 × 10⁻¹⁶ Ω m² along b, 72.1 along c and 97.6 along a, with a harmonic mean of 76.9.", "The remaining notes are on the crystal's structure and ground state.", "The lowest calculated mixture of competing phases rests on the fitted energy of Pu, with which that metal's compounds can be off by 1 eV for each of its atoms. Alloys and other metal-rich compounds of Pu are left out in r²SCAN+U, and one of them might lower the mixture.", "The magnetic order is undecided, since the lowest states are too close to rank with confidence.", "The crystal comes out as a metal with its U, which suits insulators: a U favours moments, and an order of charges or orbitals that would open a gap can be missed."]}, "run_times": {"this_property": ["r²SCAN+U single point with band energies, 5 runs (14 atoms, 480 k-points, spin-polarised): from 2.0 min (bands at 320 k-points) to 10 min (bands at 814 k-points) on 16 vCPUs (Intel Xeon), summing to 21 min.", "BoltzTraP2, band interpolation and Boltzmann transport, 3 runs (14 atoms, 4 bands): from 2 s (121 irreducible k-points) to 5 s (814 irreducible k-points) on 4 vCPUs, summing to 9 s.", "Together these used 5.5 vCPU-hours."]}}